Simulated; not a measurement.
{"formula": "PtSn", "space_group": "P6_3/mmc", "property": "pair of antisites", "of": {"defect": "Pt and Sn on each other's sites", "charge": 0}, "method": {"name": "r²SCAN supercell, relaxed in a fixed cell", "program": "dft", "known_error": "It wasn't checked against measurement; in seven tests a larger cell changed it by up to 0.34 eV, and may change it by more where the two atoms aren't neighbours or leave their sites."}, "notes": ["Two nearby atoms of unlike elements, from among Pt and Sn, were exchanged in a supercell of 48 atoms that repeats every 9.9 Å, and all atoms were relaxed in the fixed cell.", "The values leave out spin–orbit coupling."], "values": {"energy_to_exchange_two_nearby_atoms_eV": 3.15}, "structure": {"cell": {"a": 4.138, "c": 5.475}, "sites": [["Pt", "2a", 0, 0, 0], ["Sn", "2c", "1/3", "2/3", 0.25]], "relaxed_in": "r²SCAN", "starting_structure": "a measured one from the Crystallography Open Database"}, "ground_state": {"method": "r²SCAN", "program": "dft", "energy_above_hull_meV_per_atom": 0, "magnetic_order": "none"}, "notes_on_the_results": {"notes": ["The pair is Pt–Sn (2.75 Å), whose exchange takes 3.15 eV.", "The mean distance to the atoms that were nearest to each site goes from 2.75 to 2.92 Å with Sn on Pt's site and from 2.75 to 2.74 Å with Pt on Sn's site. The only distance that shortens by 0.4 Å or more, to under 3.6 Å, is Pt–Sn, from 3.63 to 3.18 Å. One Sn atom moves by 0.6 Å.", "A learned potential (PET-OMat) gave DFT its first guess, and found no other low minimum by pushing the atoms around this pair, leaving aside any in which it goes back."]}, "run_times": {"this_property": ["The learned potential PET-OMat, relaxations of a supercell with an antisite pair (48 atoms, 1 defect position): 27 s on 16 vCPUs (Intel Xeon).", "r²SCAN relaxation in a fixed cell, 2 runs (48 atoms, 3×3×3 k-mesh): 12 min (5 steps) and 15 min (4 steps) on 16 vCPUs (AMD EPYC).", "r²SCAN single point, 4 runs: from 26 s (4 atoms, 2,100 k-points) to 21 min (48 atoms, 175 k-points) on 16 vCPUs, summing to 44 min.", "r²SCAN single point (4 atoms, 324 k-points): 5 s on 4 vCPUs (AMD EPYC).", "Together these used 19 vCPU-hours.", "Its runs, timed or not, include those on the perfect crystal."]}}